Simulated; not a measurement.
{"formula": "ZnMnTe2", "space_group": "R3m", "property": "relaxed structure and formation energy", "method": {"name": "r²SCAN+rVV10", "program": "dft"}, "notes": ["A learned potential took the relaxation's first steps, and DFT finished it. No distortion of lower symmetry was looked for, except any that an order of spins or orbitals brings, so the crystal may be unstable against one.", "The values with spin–orbit coupling rest on a further run, with no atom moved and the spins started along c. All the others leave it out.", "The hull is built from a list of measured and predicted phases of these elements, in the same method. Most of those were relaxed by a learned potential and then loosely by DFT, which in a few left the potential's cell as it was.", "In our tests the cohesive energies of 22 transition metals missed by 0.4 eV per atom on average, and a compound carries its elements' errors in proportion.", "A label such as Te1 counts that element's sites, in the structure's order.", "The formation energy is relative to hcp Zn, antiferromagnetic δ-Mn (lower in r²SCAN+rVV10 than its usual form) and trigonal Te.", "The relaxed crystal is itself among the listed phases, one from the Materials Project.", "A non-collinear magnetic order, of which none was calculated, may be lower.", "Its gap is called direct or indirect in the zone of the magnetic cell, which is twice as large as the crystal's primitive cell and folds its bands.", "Without a U, the gap in r²SCAN+rVV10 of a compound with moments on an open d shell can be several times too narrow.", "With spin–orbit coupling a gap in r²SCAN+rVV10 is usually too narrow, so it needn't be nearer the real one than the gap without.", "r²SCAN+rVV10 can choose the wrong magnetic order, or give one to a crystal that really has none."], "caution": "Some of these results are doubtful; see the notes after them.", "structure": {"cell": {"a": 4.35, "c": 21.595}, "sites": [["Zn", "3a", 0, 0, 0], ["Mn", "3a", 0, 0, 0.499], ["Te", "3a", 0, 0, 0.3731], ["Te", "3a", 0, 0, 0.8777]], "relaxed_in": "r²SCAN+rVV10", "before_relaxation": {"source": "a calculated one from the Alexandria database", "space_group": "R3m", "cell": {"a": 4.432, "c": 21.717}, "sites": [["Zn", "3a", 0, 0, 0], ["Mn", "3a", 0, 0, 0.4992], ["Te", "3a", 0, 0, 0.3735], ["Te", "3a", 0, 0, 0.8765]]}}, "values": {"formation_energy_eV_per_atom": -0.525, "energy_above_hull_meV_per_atom": 26, "cohesive_energy_eV_per_atom": 3.06, "band_gap_eV": 1.71, "gap_is_direct": false, "least_direct_gap_eV": 1.73, "density_g_per_cm3": 5.29, "volume_Å3_per_atom": 29.49, "magnetic_order": "antiferromagnetic", "kind_of_order_is_decided_in_this_method": true, "net_moment_μB_per_formula_unit": 0.0, "formation_energy_with_spin_orbit_eV_per_atom": -0.516, "band_gap_with_spin_orbit_eV": 1.59, "dimensions_of_bonding": 3, "is_polar": true, "nearest_neighbours_Å": {"Zn–Te": 2.64, "Mn–Te": 2.7}, "neighbours": {"Zn": "4 Te (1 at 2.64 and 3 at 2.65 Å) [ZnTe₄ tetrahedron]", "Mn": "4 Te (3 at 2.70 and 1 at 2.72 Å) [MnTe₄ tetrahedron]", "Te1": "3 Zn at 2.65 Å and 1 Mn at 2.72 Å", "Te2": "1 Zn at 2.64 Å and 3 Mn at 2.70 Å"}, "lowest_mixture_of_other_formulas": [{"formula": "MnTe", "space_group": "P4/nmm", "share_of_atoms": 0.5, "formation_energy_eV_per_atom": -0.568, "structure_is_from": "our own calculations"}, {"formula": "ZnTe", "space_group": "F-43m", "share_of_atoms": 0.5, "formation_energy_eV_per_atom": -0.534, "structure_is_from": "the Materials Project"}], "energy_above_that_mixture_meV_per_atom": 26}, "measured": ["Measured on MnZnTe2 (alloy, F-43m): optical gap 2.0 eV (UV-vis-NIR absorption edge)."], "notes_on_the_results": {"notes": ["Through its 4 Te, Zn shares corners with 6 Zn (Zn–Te–Zn 110°) and 6 Mn. Through its 4 Te, Mn shares corners with 6 Zn and 6 Mn (Mn–Te–Mn 108°).", "The MnTe in the mixture lies 12 meV per atom below its usual form, which is in space group P6_3/mmc (COD 1537607).", "Another structure of this formula, one from the Materials Project in space group P-4m2, lies 4 meV per atom below the crystal, which counts as a tie, and has nearly the same volume.", "In its magnetic order, a distortion strains the crystal by up to 0.4%, which is averaged out in the structure that is given."], "on_the_method": {"known_error": "On compounds with a large volume per atom in our tests, it missed measured formation enthalpies by 0.06 eV per atom and volumes by 1.7% on average. Its competing phases and elements may have used any of our builds. Put on one zero, their energies agreed within 0.13 meV per atom in nine of ten, but about one magnetic run in fifty ended in another state."}}, "run_times": {"relaxation_and_ground_state": ["The learned potential PET-OMat, first guess at the structure, which DFT may not use (4 atoms): 12 s on 4 vCPUs (AMD EPYC).", "r²SCAN+rVV10 single point, 5 runs (spin-polarised): from 8 s (4 atoms, 108 k-points) to 12 s (4 atoms, 392 k-points) on 4 vCPUs (AMD EPYC), summing to 50 s.", "r²SCAN+rVV10 single point, 3 runs (8 atoms, spin-polarised): from 7 s (100 k-points, light settings) to 14 s (160 k-points) on 16 vCPUs (AMD EPYC), summing to 28 s.", "r²SCAN+rVV10 relaxation (4 atoms, 196 k-points, spin-polarised, 4 steps): 17 s on 4 vCPUs (AMD EPYC).", "r²SCAN+rVV10 relaxation (8 atoms, 48 k-points, spin-polarised, 5 steps): 11 s on 16 vCPUs (AMD EPYC).", "r²SCAN+rVV10 single point with band energies, 2 runs (8 atoms, 160 k-points, spin-polarised): 11 s (bands at 10 k-points) and 24 s (bands at 97 k-points) on 16 vCPUs (AMD EPYC).", "r²SCAN+rVV10 single point with band energies (8 atoms, 24 k-points, bands at 10 k-points, spin-polarised): 14 s on 4 vCPUs (AMD EPYC).", "r²SCAN+rVV10+SOC single point with band energies, 2 runs (8 atoms, 24 k-points): 10 s (with a search for the band edges over many further k-points) and 12 s (bands at 10 k-points) on 16 vCPUs (AMD EPYC).", "Together these used 32 vCPU-minutes."]}}